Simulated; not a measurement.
{"formula": "Sc6P5Cl", "space_group": "C2/m", "property": "electric field gradients and quadrupole couplings", "method": {"name": "r²SCAN", "program": "dft", "known_error": "In our tests on 74 crystals, 83 quadrupole couplings of various elements lay typically 10% from the measured ones, and within 25% four times in five, though small ones can be far off."}, "notes": ["The gradients are for atoms at rest. Vzz is the tensor's principal value of largest size. A coupling is the size of eQVzz/h, for the isotope's tabulated quadrupole moment Q (Stone, IAEA, INDC(NDS)-0833, 2021). A site's number counts its element's sites in the structure's order."], "caution": "Some of these results are doubtful; see the notes after them.", "structure": {"cell": {"a": 6.528, "b": 11.286, "c": 6.514, "beta": 109.48}, "sites": [["Sc", "4i", 0.2351, 0, 0.759], ["Sc", "8j", 0.2369, 0.176, 0.2402], ["P", "2a", 0, 0, 0], ["P", "4g", 0, 0.339, 0], ["P", "4h", 0, 0.1674, 0.5], ["Cl", "2d", 0, 0.5, 0.5]], "relaxed_in": "r²SCAN", "starting_structure": "a calculated one from the Alexandria database"}, "values": {"sites": {"Sc1": {"Vzz_1e21_V_per_m2": 2.9, "asymmetry": 0.09, "isotope": "45Sc", "quadrupole_coupling_size_MHz": 15.4, "highest_NQR_line_MHz": 3.31}, "Sc2": {"Vzz_1e21_V_per_m2": 2.98, "asymmetry": 0.08, "isotope": "45Sc", "quadrupole_coupling_size_MHz": 15.8, "highest_NQR_line_MHz": 3.39}, "P1": {"Vzz_1e21_V_per_m2": -2.29, "asymmetry": 0.19}, "P2": {"Vzz_1e21_V_per_m2": 1.2, "asymmetry": 0.14}, "P3": {"Vzz_1e21_V_per_m2": -0.29, "asymmetry": 0.31}, "Cl": {"Vzz_1e21_V_per_m2": -0.35, "asymmetry": 0.6, "Vzz_axis": "along c", "isotope": "35Cl", "quadrupole_coupling_size_MHz": 0.692, "highest_NQR_line_MHz": 0.366}}}, "ground_state": {"method": "r²SCAN", "program": "dft", "energy_above_hull_meV_per_atom": 0, "magnetic_order": "none"}, "notes_on_the_results": {"notes": ["At Cl, a coarser mesh of k-points changes the gradient by 11%.", "By Löwdin's projections, Cl's p orbital along the axis of Vzz holds 1.82 electrons, and the two across it 1.82 each on average. These counts move charge from anions to cations, so they compare only between sites with like neighbours, and to about 0.03 electron. In our tests an imbalance of under 0.2 electron followed the gradient poorly.", "At Sc1, Sc2, P1, P2 and P3, a coarser mesh of k-points may change the gradient by up to a quarter, or by 0.04 × 10²¹ V/m² where it is small."]}, "run_times": {"this_property": ["r²SCAN single point with electric field gradients, 2 runs (12 atoms): 12 s (448 k-points) and 28 s (864 k-points) on 16 vCPUs (Intel Xeon).", "r²SCAN single point (12 atoms, 448 k-points): 19 s on 16 vCPUs (Intel Xeon).", "Together these used 16 vCPU-minutes."]}}